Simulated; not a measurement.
{"formula": "V2NiB2", "space_group": "P4/mbm", "property": "plasma frequency and Fermi velocity", "method": {"name": "r²SCAN", "program": "The DFT code and BoltzTraP2 26.3.1", "known_error": "In our tests on 28 metals, its plasma frequencies missed the measured ones by 13% in the median and were mostly too high, most of all in the magnets Fe and FeSn, at 1.7 and 2.6 times the measured."}, "notes": ["BoltzTraP2 interpolated the bands from 518 irreducible k-points. The sums over the Fermi surface are at 300 K, without spin–orbit coupling. The plasma frequency is Drude's, unscreened. All electrons are taken to have one mean free path λ, which isn't calculated. Correlations that make electrons heavier are left out."], "values": {"plasma_frequency_eV": 3.03, "rms_fermi_velocity_1e5_m_per_s": 2.16, "resistivity_times_mean_free_path_1e-16_ohm_m2": 12.5, "lowest_plasma_frequency_eV": 2.95, "highest_plasma_frequency_eV": 3.06, "resistivity_times_mean_free_path_along_best_axis_1e-16_ohm_m2": 11.7, "resistivity_times_mean_free_path_along_worst_axis_1e-16_ohm_m2": 14.4}, "structure": {"cell": {"a": 5.438, "c": 3.131}, "sites": [["V", "4g", 0.1769, 0.6769, 0], ["Ni", "2b", 0, 0, 0.5], ["B", "4h", 0.3858, 0.8858, 0.5]], "relaxed_in": "r²SCAN", "starting_structure": "a calculated one from the Alexandria database"}, "ground_state": {"method": "r²SCAN", "program": "dft", "energy_above_hull_meV_per_atom": 87, "magnetic_order": "none"}, "notes_on_the_results": {"notes": ["The plasma frequency is 3.06 eV in the ab plane and 2.95 along c, with a root mean square of 3.03. On their own k-mesh, these sums have 0.70 states per eV and atom at the Fermi level.", "The resistivity times λ is 11.7 × 10⁻¹⁶ Ω m² in the ab plane and 14.4 along c, with a harmonic mean of 12.5."]}, "run_times": {"this_property": ["r²SCAN single point with band energies (10 atoms, 450 k-points, bands at 90 k-points): 20 s on 4 vCPUs (Intel Xeon).", "r²SCAN single point with band energies, 4 runs (10 atoms, 450 k-points): from 7 s (bands at 518 k-points) to 14 s (bands at 320 k-points) on 16 vCPUs (Intel Xeon), summing to 40 s.", "BoltzTraP2, band interpolation and Boltzmann transport, 3 runs (10 atoms, 7 bands): from 3 s (90 irreducible k-points) to 5 s (518 irreducible k-points) on 4 vCPUs (AMD EPYC), summing to 13 s.", "Together these used 13 vCPU-minutes."]}}